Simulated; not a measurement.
{"formula": "La4PdGe", "space_group": "Pmmn", "property": "relaxed structure and formation energy", "method": {"name": "r²SCAN", "program": "dft", "known_error": "On alloys and other crystals with few anions or none in our tests, it missed measured formation enthalpies by 0.05 eV per atom and volumes by 1.5% on average. Its competing phases and elements may have used any of our builds. Put on one zero, their energies agreed within 0.13 meV per atom in nine of ten, but about one magnetic run in fifty ended in another state."}, "notes": ["A learned potential took the relaxation's first steps, and DFT finished it. No distortion of lower symmetry was looked for, except any that an order of spins or orbitals brings, so the crystal may be unstable against one.", "The hull is built from a list of measured and predicted phases of these elements, in the same method. Most of those were relaxed by a learned potential and then loosely by DFT, which in a few left the potential's cell as it was.", "In our tests the cohesive energies of 22 transition metals missed by 0.4 eV per atom on average, and a compound carries its elements' errors in proportion.", "The states at the Fermi level are averaged over about 0.1 eV.", "A label such as La1 counts that element's sites, in the structure's order.", "The formation energy is relative to double hcp La, fcc Pd (ferromagnetic in r²SCAN, unlike the real metal; the moments lower that metal by about 10 meV per Pd atom) and diamond Ge.", "Our list of phases has no other structure of this formula, so none was compared."], "values": {"formation_energy_eV_per_atom": -0.574, "energy_above_hull_meV_per_atom": 104, "cohesive_energy_eV_per_atom": 4.52, "band_gap_eV": 0.0, "states_at_fermi_level_per_eV_per_atom": 0.95, "unenhanced_sommerfeld_coefficient_mJ_per_K2_per_mol_of_atoms": 2.24, "density_g_per_cm3": 7.23, "volume_Å3_per_atom": 28.13, "magnetic_order": "none", "dimensions_of_bonding": 3, "is_polar": false, "nearest_neighbours_Å": {"La–Pd": 2.83, "La–Ge": 3.2, "La–La": 3.23}, "neighbours": {"La1": "1 Pd at 2.84 Å, 4 Ge (2 at 3.20 and 2 at 3.61 Å) and 6 La (4 at 3.39 and 2 at 3.43 Å)", "La2": "4 Pd (2 at 2.83 and 2 at 3.60 Å, the nearest two 133° apart), 1 Ge at 3.21 Å and 6 La (2 at 3.65 and 4 at 3.68 Å)", "La3": "8 La at 3.23 to 3.97 Å, 3 Ge (2 at 3.27 and 1 at 3.40 Å) and 3 Pd (1 at 3.56 and 2 at 3.80 Å)", "Pd": "11 La (3 at 2.83 to 2.84 and 8 at 3.56 to 3.80 Å)", "Ge": "11 La at 3.20 to 3.61 Å"}, "lowest_mixture_of_other_formulas": [{"formula": "La7Pd3", "space_group": "P6_3mc", "share_of_atoms": 0.556, "formation_energy_eV_per_atom": -0.534, "structure_is_from": "the Materials Project"}, {"formula": "La4Ge3", "space_group": "I-43d", "share_of_atoms": 0.259, "formation_energy_eV_per_atom": -0.974, "structure_is_by_analogy": true}, {"formula": "La7Ge3", "space_group": "P6_3mc", "share_of_atoms": 0.185, "formation_energy_eV_per_atom": -0.696, "structure_is_from": "Alexandria"}], "energy_above_that_mixture_meV_per_atom": 104}, "structure": {"origin_choice": 2, "cell": {"a": 5.192, "b": 7.192, "c": 9.039}, "sites": [["La", "2a", 0.25, 0.25, 0.1176], ["La", "2b", 0.25, 0.75, 0.4441], ["La", "4e", 0.25, 0.0257, 0.783], ["Pd", "2a", 0.25, 0.25, 0.4316], ["Ge", "2b", 0.25, 0.75, 0.0888]], "relaxed_in": "r²SCAN", "before_relaxation": {"source": "a calculated one from the Alexandria database", "space_group": "P2_1/m", "cell": {"a": 5.224, "b": 7.078, "c": 9.128, "beta": 90.6}, "sites": [["La", "2e", 0.2447, 0.25, 0.0597], ["La", "2e", 0.7525, 0.25, 0.6152], ["La", "4f", 0.255, 0.5233, 0.717], ["Pd", "2e", 0.7442, 0.25, 0.932], ["Ge", "2e", 0.2482, 0.25, 0.412]]}}, "notes_on_the_results": {"notes": ["The crystal's relaxation began in space group P2_1/m with 12 atoms in the primitive cell, and ended within 0.03 Å of the higher symmetry of space group Pmmn.", "No lower state came from starting with parallel or opposed spins."]}, "run_times": {"relaxation_and_ground_state": ["The learned potential PET-MAD, first guess at the structure, which DFT may not use (12 atoms): 18 s on 4 vCPUs (AMD EPYC).", "r²SCAN single point, 2 runs (12 atoms): 35 s (96 k-points, light settings) and 1.7 min (36 k-points, spin-polarised) on 4 vCPUs (Intel Xeon).", "r²SCAN single point, 17 runs (spin-polarised, light settings): from 10 s to 55 s (both of those: 12 atoms, 96 k-points) on 16 vCPUs, summing to 9.2 min.", "r²SCAN relaxation, 2 runs (12 atoms): 31 s (120 k-points, 7 steps) and 44 s (280 k-points, 3 steps) on 16 vCPUs (Intel Xeon).", "r²SCAN single point with band energies (12 atoms, 144 k-points, bands at 220 k-points): 34 s on 16 vCPUs (Intel Xeon).", "Together these used 3.1 vCPU-hours."]}}